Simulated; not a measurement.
{"formula": "ScGaF6", "space_group": "Fm-3m", "property": "elastic stiffness", "method": {"name": "r²SCAN, from the stresses under strains of about 1% with the atoms relaxed, at 0 K", "program": "dft", "known_error": "In our tests of r²SCAN on semiconductors and insulators without moments, the bulk modulus was typically 6% from the measured one (167 crystals), and the shear modulus 4%, mostly too high (57)."}, "notes": ["The constants are the independent ones, in Voigt's notation.", "The first three moduli are a polycrystal's, as Hill's means of Reuss's and Voigt's bounds, and they give the sound speeds and the Debye temperature. The hydrostatic bulk modulus is a single crystal's, in the limit of zero pressure. The minimum conductivity is Cahill's estimate of what vibrations alone would carry in the same solid fully disordered, at high temperature, and isn't the crystal's.", "An elastically stable crystal can still have unstable vibrations.", "The remaining notes are on the crystal's structure and ground state.", "The gap of a halide in r²SCAN is typically 25 to 35% too narrow, by our tests."], "caution": "Some of these results are doubtful; see the notes after them.", "structure": {"cell": {"a": 7.789}, "sites": [["Sc", "4a", 0, 0, 0], ["Ga", "4b", 0.5, 0.5, 0.5], ["F", "24e", 0.2582, 0, 0]], "relaxed_in": "r²SCAN", "starting_structure": "a calculated one from the Alexandria database"}, "values": {"bulk_modulus_GPa": 112, "shear_modulus_GPa": 51.5, "young_modulus_GPa": 134, "poisson_ratio": 0.3, "elastically_stable": true, "elastic_constants_GPa": {"C11": 277, "C12": 29.3, "C44": 25.9}, "density_g_per_cm3": 3.21, "hydrostatic_bulk_modulus_GPa": 112, "bulk_modulus_bounds_GPa": [112, 112], "shear_modulus_bounds_GPa": [37.9, 65.1], "universal_anisotropy_index": 3.6, "bulk_over_shear_modulus": 2.17, "young_moduli_along_x_y_z_GPa": [271, 271, 271], "linear_compressibilities_along_x_y_z_per_TPa": [2.98, 2.98, 2.98], "longitudinal_sound_speed_km_per_s": 7.49, "transverse_sound_speed_km_per_s": 4.0, "mean_sound_speed_km_per_s": 4.47, "debye_temperature_K": 543, "minimum_lattice_thermal_conductivity_W_per_m_K": 1.4}, "ground_state": {"method": "r²SCAN", "program": "dft", "energy_above_hull_meV_per_atom": 6, "magnetic_order": "none"}, "notes_on_the_results": {"notes": ["The crystal is so anisotropic that its polycrystal's shear modulus, and what follows from that, is only a rough guide.", "The remaining notes are on the crystal's structure and ground state.", "The crystal lies 6 meV per atom above another structure of this formula, one from our own calculations in space group R-3."]}, "run_times": {"this_property": ["r²SCAN relaxation in a fixed cell for the elastic constants, 2 runs (8 atoms, 6×6×6 k-mesh, 3 steps): 14 to 18 s each on 4 vCPUs (AMD EPYC)."]}}